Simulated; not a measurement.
{"formula": "TlInGa2I8", "space_group": "I-4m2", "property": "Bader charges", "method": {"name": "r²SCAN+rVV10, with Bader's analysis of the density", "program": "our DFT code", "known_error": "In our tests on over 100 crystals, our DFT code's and VASP's mean charges of an element differed by 0.01 e in the median, and by about 0.3 e at most, in perchlorates, where our DFT code's match a calculation with all the electrons."}, "notes": ["A Bader charge is not an oxidation state: in a salt it's usually smaller, and in an alloy it also counts how the atoms share the space.", "Our own script averages the atoms' charges, and gives any maximum of the density on a bond between two like atoms of a non-metal or metalloid to those atoms.", "The values leave out spin–orbit coupling.", "The remaining notes are on the crystal's structure and ground state.", "Without spin–orbit coupling, the gap in r²SCAN+rVV10 of a halide of Tl or Pb is typically about 10% too narrow.", "With spin–orbit coupling a gap in r²SCAN+rVV10 is usually too narrow, so it needn't be nearer the real one than the gap without."], "values": {"mean_charges_e": {"Tl": 0.64, "In": 0.7, "Ga": 1.06, "I": -0.43}, "mean_basin_volumes_Å3": {"Tl": 31.2, "In": 29.7, "Ga": 15.4, "I": 51.7}}, "structure": {"cell": {"a": 10.893, "c": 8.959}, "sites": [["Tl", "2a", 0, 0, 0], ["In", "2c", 0, 0.5, 0.25], ["Ga", "2b", 0, 0, 0.5], ["Ga", "2d", 0, 0.5, 0.75], ["I", "8i", 0.189, 0, 0.6704], ["I", "8i", 0.3131, 0, 0.0776]], "relaxed_in": "r²SCAN+rVV10", "starting_structure": "a calculated one from the Alexandria database"}, "ground_state": {"method": "r²SCAN+rVV10", "program": "our DFT code", "energy_above_hull_meV_per_atom": 49, "magnetic_order": "none"}, "notes_on_the_results": {"notes": ["The basins leave out 5% of the cell, where the density is under 0.001 electrons per bohr³."]}, "run_times": {"this_property": ["Our DFT code, r²SCAN+rVV10 single point with Bader charges (12 atoms, 96 k-points): 90 s on 4 vCPUs (Intel Xeon)."]}}